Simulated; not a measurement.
{"formula": "MgHfN2", "space_group": "I4_1/amd", "property": "surface energy and band edges", "of": {"face": "(0 0 1)", "termination": "N, with MgHf at 0.09 Å beneath it as cut"}, "method": {"name": "r²SCAN on a slab, with HSE06 for the band edges that are marked so", "program": "dft", "known_error": "In our tests on ten faces, ionisation energies were on average 0.4 eV off in HSE06 and 0.8 in r²SCAN, and up to 1.1 and 1.7 too low (MgO), and seven faces' affinities 0.3 and 0.4 eV off on average, and up to 0.9 and 1.2; the surface energy is untested."}, "notes": ["The band edges are the crystal's own, and leave out the face's states in the gap.", "The cut breaks 10.2 Hf–N (2.19 Å) and 10.2 Mg–N (2.38 Å) bonds per nm², for the two new faces together.", "The slab is bare and stoichiometric. A learned potential (PET-OMat) chose its cut and starting positions, from which r²SCAN relaxed it, with its middle held. A reconstruction may have been missed.", "The values leave out spin–orbit coupling.", "The remaining notes are on the crystal's structure and ground state.", "The gap in r²SCAN is typically 20 to 30% too narrow, by our tests."], "values": {"surface_energy_J_per_m2": 1.4, "ionisation_energy_eV": 4.43, "electron_affinity_eV": 3.24, "ionisation_energy_hse06_eV": 4.79, "electron_affinity_hse06_eV": 3.01, "gap_at_face_eV": 0.99, "filled_surface_states_above_valence_top_eV": 0.2, "tensile_surface_stress_averaged_over_directions_N_per_m": 3.7, "outer_atoms_move_out_from_slab_middle_A": {"N": 0.02}}, "structure": {"origin_choice": 2, "cell": {"a": 4.418, "c": 9.142}, "sites": [["Mg", "4a", 0, 0.75, 0.125], ["Hf", "4b", 0, 0.25, 0.375], ["N", "8e", 0, 0.25, 0.1353]], "relaxed_in": "r²SCAN", "starting_structure": "a calculated one from the Open Quantum Materials Database", "slab": {"atoms": 40, "thickness_A": 22.9, "surface_cell": {"a": 4.42, "b": 4.42, "gamma": 90.0}}}, "ground_state": {"method": "r²SCAN", "program": "dft", "energy_above_hull_meV_per_atom": 0, "magnetic_order": "none"}, "run_times": {"this_property": ["The learned potential PET-OMat, first guess at the structure, which DFT may not use (8 atoms): 11 s on 4 vCPUs (AMD EPYC).", "The learned potential PET-OMat, screening and relaxations of candidate slabs, 3 runs (at most 128 atoms): from 39 s (1 face) to 2.4 min (12 faces) on 16 vCPUs (AMD EPYC), summing to 3.8 min.", "r²SCAN relaxation in a fixed cell, 2 runs (cell with vacuum, 4 steps): 16 s (24 atoms, 16 k-points) and 35 s (40 atoms, 8 k-points) on 4 vCPUs (AMD EPYC).", "r²SCAN relaxation in a fixed cell, 4 runs (cell with vacuum): from 12 s (24 atoms, 16 k-points, 5 steps) to 24 s (64 atoms, 8 k-points, 5 steps) on 16 vCPUs (AMD EPYC), summing to 70 s.", "r²SCAN single point, 10 runs: from 5 s (8 atoms, 150 k-points) to 57 s (40 atoms, 6 k-points, cell with vacuum) on 4 vCPUs, summing to 3.6 min.", "r²SCAN single point, 2 runs (cell with vacuum): 15 s (40 atoms, 25 k-points) and 19 s (64 atoms, 15 k-points) on 16 vCPUs (AMD EPYC).", "r²SCAN single point with band energies, 3 runs (cell with vacuum): from 29 s (40 atoms, 25 k-points, bands at 39 k-points) to 53 s (64 atoms, 15 k-points, bands at 21 k-points) on 16 vCPUs (AMD EPYC), summing to 2.0 min.", "r²SCAN single point with band energies, 2 runs (8 atoms, bands at 1 k-point): 6 s (6×6×6 k-mesh) and 6 s (75 k-points) on 4 vCPUs (AMD EPYC).", "HSE06 single point (8 atoms, 6×6×6 k-mesh): 12 s on 16 vCPUs (Intel Xeon Platinum 8488C).", "HSE06 single point, 3 runs (cell with vacuum): from 65 s (24 atoms, 9 k-points) to 4.5 min (40 atoms, 6 k-points) on 16 vCPUs (AMD EPYC), summing to 7.1 min.", "Together these used 4.3 vCPU-hours.", "These runs were for 3 cuts of its faces together."]}}